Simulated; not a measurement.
{"formula": "La5SnSi2", "space_group": "I4/mcm", "property": "phonon-limited electrical resistivity", "method": {"name": "An attempt at harmonic phonons and their coupling to each spin's electrons by linear response in PBEsol, without spin–orbit coupling", "program": "dft", "known_error": "It leaves out magnons and disorder of the spins, and in our tests it gave 0.24 to 0.79 times the measured resistivities of seven magnets that are ordered at 300 K, and Fe's current a polarisation of 21%, against 77% measured in a film (arXiv:2412.20531)."}, "notes": ["It's in PBEsol since we don't run r²SCAN's linear response on magnets.", "The remaining notes are on the crystal's structure and ground state.", "r²SCAN can give a metal moments that are too large, or that the real one lacks, and can choose the wrong order."], "values": {"resistivity_300K_microohm_cm": null}, "structure": {"cell": {"a": 8.139, "c": 14.703}, "sites": [["La", "4c", 0, 0, 0], ["La", "16l", 0.1757, 0.6757, 0.1402], ["Sn", "4a", 0, 0, 0.25], ["Si", "8h", 0.3877, 0.8877, 0]], "relaxed_in": "r²SCAN", "starting_structure": "a calculated one from the Alexandria database"}, "ground_state": {"method": "r²SCAN", "program": "dft", "energy_above_hull_meV_per_atom": 0, "magnetic_order": "ferromagnetic"}, "notes_on_the_results": {"notes": ["No value is given. PBEsol loses its moments, so the response would be of another state than the ground state's. Either state may be the real one."]}, "run_times": {"this_property": ["PBEsol single point, 2 runs (16 atoms): 17 s (3×3×3 k-mesh, spin-polarised) and 22 s (200 k-points) on 4 vCPUs (Intel Xeon).", "PBEsol single point (16 atoms, 200 k-points, spin-polarised): 30 s on 16 vCPUs (Intel Xeon).", "PBEsol relaxation (16 atoms, 75 k-points, spin-polarised, 6 steps): 38 s on 16 vCPUs (Intel Xeon).", "Together these used 21 vCPU-minutes."]}}